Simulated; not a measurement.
{"formula": "Sc5Si2Sb", "space_group": "I4/mcm", "property": "Bader charges", "method": {"name": "r²SCAN, with Bader's analysis of the density", "program": "our DFT code", "known_error": "In our tests on over 100 crystals, our DFT code's and VASP's mean charges of an element differed by 0.01 e in the median, and by about 0.3 e at most, in perchlorates, where our DFT code's match a calculation with all the electrons."}, "notes": ["Sites are numbered by element in the order of the structure's list, and are given only where an element's atoms differ by 0.05 e or more.", "A Bader charge is not an oxidation state: in a salt it's usually smaller, and in an alloy it also counts how the atoms share the space.", "Our own script averages the atoms' charges, and gives any maximum of the density on a bond between two like atoms of a non-metal or metalloid to those atoms.", "Electrons between the atoms, as in an electride, count as an atom's unless the density has a maximum there.", "The values leave out spin–orbit coupling.", "The remaining notes are on the crystal's structure and ground state.", "r²SCAN can give a metal moments that are too large, or that the real one lacks, and can choose the wrong order."], "values": {"mean_charges_e": {"Sc": 1.29, "Si": -2.1, "Sb": -2.26}, "charges_of_unlike_sites_e": {"Sc1": 1.37, "Sc2": 1.27}, "mean_basin_volumes_Å3": {"Sc": 13.9, "Si": 28.4, "Sb": 39.8}}, "structure": {"cell": {"a": 7.158, "c": 12.962}, "sites": [["Sc", "4c", 0, 0, 0], ["Sc", "16l", 0.1647, 0.6647, 0.1408], ["Si", "8h", 0.3685, 0.8685, 0], ["Sb", "4a", 0, 0, 0.25]], "relaxed_in": "r²SCAN", "starting_structure": "a calculated one from the Alexandria database"}, "ground_state": {"method": "r²SCAN", "program": "our DFT code", "energy_above_hull_meV_per_atom": 23, "magnetic_order": "ferromagnetic"}, "run_times": {"this_property": ["Our DFT code, r²SCAN single point with Bader charges (16 atoms, 256 k-points, spin-polarised): 36 s on 16 vCPUs (AMD EPYC)."]}}